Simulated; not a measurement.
{"material": "amorphous Ni₅₉Zr₃₄Cu₇", "family": "amorphous metals", "design": {"base": "Ni", "second": "Cu", "second_percent": 7, "third": "Zr", "third_percent": 34, "fourth": null, "fourth_percent": 0}, "nominal_atomic_percent": {"Cu": 7.0, "Ni": 59.0, "Zr": 34.0}, "method": "One cell of this glass, which learned potentials quenched from the melt and DFT then relaxed. One cell's values scatter about the glass's. So fast a quench leaves more disorder than a real glass has, and the composition may really crystallise or unmix. VASP then calculated the cells in r²SCAN at one k-point, without spin. A cell counts as relaxed if no force is over 0.15 eV/Å. For the moduli, our DFT code relaxed the atoms of this cell further, to a tolerance of 0.01 eV/Å, in r²SCAN at one k-point, at VASP's volume and with spin treated as in VASP. No atom moved by more than 0.04 Å. Our DFT code then relaxed the atoms again under each of six strains, at ±1%. A cell gives no moduli if an atom then moves by over 0.15 Å. One k-point is coarse for a metal, so a finer mesh could move the moduli either way. The moduli are Voigt's averages, an upper bound. Neighbours are counted within the mean of their solid-angle shells, and their means are over the atoms. The mean bond length is over all those pairs. The check against measurements used each kind of bond's median instead, and not this mean. The formation energy is from the elements' crystals and molecules, whose runs had their own cutoff and k-meshes, with no correction.", "check_against_measurements": {"summary": "Against measurements on amorphous metals, this method's mean error, and its root-mean-square error in a change, were: density 3% high and 9% (31 cases); Young's modulus 9% low and 17% (58 cases, and 2 with no value). Over amorphous materials of all sorts, they were 1% high and 2% for 50 bond lengths, and 1% high and 13% for 53 coordination numbers. No formation energy or thermal conductivity was compared. Magnetisations were compared almost only for alloys rich in Fe, Co and Ni. The spins start parallel, so a dilute alloy can keep a moment here and really be no ferromagnet, as Co₄₅Y₅₅ did, with 0.12 T. Moduli for which DFT relaxed the atoms under strain, as here, weren't compared with measurements. In those that were, a learned potential proposed how the atoms shift, which relaxes them less fully, and so gives stiffer values. So this record's method is probably further below measured moduli, on average, than that comparison shows.", "properties": {"density": {"bar": "missed, with an error in a change of 9%, against a bar of 5.5% and 80% for predicting no change", "least_change_taken_as_resolved": "10%"}, "Young's modulus": {"bar": "unchecked", "least_change_taken_as_resolved": "22%"}}}, "atoms_in_the_cell": {"Cu": 8, "Ni": 59, "Zr": 34}, "density_g_per_cm3": 8.031, "youngs_modulus_gpa": 88.757, "mean_coordination": 11.762, "mean_bond_length_angstrom": 2.755, "formation_energy_ev_per_atom": -0.306, "bulk_modulus_gpa": 157.046, "shear_modulus_gpa": 31.568, "failures": [], "structure_from_the_learned_potential": {"cubic_cell_side_angstrom": 11.355, "positions_angstrom": {"Cu": [[5.159, 1.185, 0.654], [0.674, 1.461, 6.272], [0.644, 8.578, 11.311], [5.474, 3.814, 4.149], [0.18, 1.889, 11.049], [5.008, 3.86, 6.674], [3.41, 6.014, 3.457], [10.554, 5.293, 3.309]], "Ni": [[9.597, 7.593, 3.595], [6.345, 11.216, 10.118], [1.255, 10.943, 11.305], [8.019, 4.393, 8.799], [0.095, 3.049, 8.358], [4.186, 10.254, 3.062], [5.39, 3.481, 0.088], [9.104, 0.266, 2.713], [7.963, 3.025, 4.529], [5.462, 5.318, 2.094], [3.143, 0.838, 7.075], [11.006, 6.513, 5.551], [9.512, 4.639, 5.329], [6.077, 9.343, 8.758], [9.917, 5.272, 7.618], [0.113, 4.657, 1.15], [4.512, 8.717, 4.887], [1.524, 4.388, 3.391], [2.556, 8.526, 3.237], [11.317, 6.271, 10.516], [0.07, 0.718, 1.918], [2.728, 1.755, 11.096], [8.523, 0.633, 5.098], [9.039, 4.283, 1.484], [7.155, 8.147, 4.088], [1.218, 1.827, 3.84], [1.316, 2.741, 1.601], [2.386, 7.708, 8.03], [9.839, 8.499, 10.388], [4.65, 11.15, 5.26], [10.882, 0.098, 4.398], [2.907, 9.184, 0.807], [7.473, 0.072, 0.864], [6.679, 2.72, 7.913], [2.171, 6.735, 10.098], [8.583, 10.5, 9.378], [11.072, 10.146, 9.223], [3.172, 4.821, 5.465], [11.286, 8.887, 5.189], [4.845, 1.329, 3.256], [8.757, 9.276, 1.94], [9.026, 9.756, 4.444], [1.176, 9.804, 7.236], [2.392, 3.2, 7.583], [8.946, 6.453, 9.76], [7.319, 4.701, 6.353], [7.84, 0.591, 7.746], [5.68, 4.451, 9.259], [7.416, 7.32, 1.859], [5.467, 0.292, 7.854], [4.093, 5.42, 11.068], [5.363, 10.077, 0.834], [2.022, 9.413, 9.572], [9.942, 1.192, 9.164], [0.968, 5.329, 8.323], [9.322, 1.992, 0.844], [8.541, 8.493, 8.247], [4.776, 7.655, 7.24], [0.648, 7.09, 3.446]], "Zr": [[1.991, 10.671, 4.917], [7.006, 2.516, 2.132], [6.78, 6.632, 8.354], [6.742, 10.642, 3.234], [3.662, 3.542, 1.994], [7.4, 8.79, 11.035], [6.279, 1.619, 5.666], [3.244, 2.329, 5.081], [2.656, 0.429, 1.945], [1.824, 4.103, 10.469], [7.796, 5.383, 3.42], [5.496, 6.327, 5.268], [0.034, 9.526, 2.587], [7.067, 5.394, 0.034], [10.21, 2.611, 3.371], [9.937, 10.962, 0.115], [6.801, 9.694, 6.336], [9.232, 2.618, 6.972], [3.729, 9.803, 7.422], [0.649, 4.194, 5.892], [3.847, 10.9, 10.341], [2.219, 7.332, 5.588], [1.97, 6.57, 1.289], [3.564, 5.479, 8.142], [4.966, 7.88, 2.239], [1.29, 0.803, 8.843], [8.727, 7.242, 5.998], [7.548, 2.009, 10.229], [10.019, 10.645, 6.865], [11.144, 7.673, 8.162], [9.895, 6.855, 1.113], [4.359, 2.312, 9.065], [10.011, 4.048, 10.277], [4.403, 7.844, 10.244]]}}, "structure_relaxed_by_dft": {"cubic_cell_side_angstrom": 11.351, "positions_angstrom": {"Cu": [[5.158, 1.106, 0.751], [0.672, 1.403, 6.34], [0.616, 8.576, 0.003], [5.548, 3.788, 4.193], [0.213, 1.934, 11.131], [5.049, 3.947, 6.681], [3.321, 6.08, 3.476], [10.627, 5.292, 3.232]], "Ni": [[9.581, 7.576, 3.536], [6.354, 11.235, 10.054], [1.264, 10.938, 11.341], [7.971, 4.416, 8.774], [0.14, 3.023, 8.353], [4.218, 10.289, 2.973], [5.24, 3.38, 0.04], [9.094, 0.285, 2.706], [7.977, 3.001, 4.535], [5.46, 5.329, 2.182], [3.056, 0.801, 7.072], [11.023, 6.48, 5.51], [9.537, 4.594, 5.286], [6.118, 9.333, 8.726], [9.895, 5.284, 7.579], [0.048, 4.539, 0.994], [4.528, 8.767, 4.83], [1.571, 4.352, 3.508], [2.544, 8.579, 3.177], [11.285, 6.272, 10.44], [0.058, 0.722, 1.961], [2.789, 1.751, 11.155], [8.507, 0.611, 5.114], [9.05, 4.226, 1.421], [7.139, 8.169, 4.064], [1.188, 1.806, 3.916], [1.362, 2.782, 1.7], [2.396, 7.707, 8.034], [9.855, 8.474, 10.367], [4.631, 11.15, 5.237], [10.861, 0.089, 4.423], [2.899, 9.135, 0.743], [7.498, 0.051, 0.83], [6.648, 2.76, 7.916], [2.166, 6.784, 10.136], [8.609, 10.434, 9.347], [11.071, 10.162, 9.237], [3.183, 4.839, 5.491], [11.244, 8.893, 5.252], [4.869, 1.331, 3.287], [8.768, 9.304, 1.937], [9.019, 9.741, 4.442], [1.185, 9.891, 7.248], [2.426, 3.227, 7.585], [8.884, 6.448, 9.752], [7.344, 4.719, 6.269], [7.794, 0.598, 7.821], [5.64, 4.483, 9.322], [7.396, 7.371, 1.882], [5.434, 0.286, 7.799], [4.114, 5.532, 11.194], [5.394, 10.003, 0.764], [1.996, 9.406, 9.581], [9.936, 1.214, 9.21], [0.976, 5.341, 8.319], [9.342, 1.982, 0.819], [8.579, 8.452, 8.204], [4.78, 7.643, 7.179], [0.676, 7.14, 3.462]], "Zr": [[1.97, 10.664, 4.888], [7.025, 2.486, 2.157], [6.788, 6.637, 8.288], [6.734, 10.63, 3.202], [3.7, 3.551, 2.049], [7.413, 8.753, 11.014], [6.301, 1.597, 5.68], [3.258, 2.336, 5.107], [2.615, 0.454, 2.013], [1.892, 4.075, 10.466], [7.838, 5.361, 3.381], [5.511, 6.38, 5.159], [0.02, 9.497, 2.59], [6.995, 5.348, 0.09], [10.19, 2.619, 3.417], [9.938, 10.937, 0.11], [6.786, 9.66, 6.296], [9.208, 2.625, 7.043], [3.74, 9.794, 7.399], [0.643, 4.158, 5.93], [3.86, 10.881, 10.322], [2.217, 7.394, 5.597], [1.88, 6.48, 1.296], [3.574, 5.489, 8.169], [4.877, 7.867, 2.151], [1.316, 0.814, 8.928], [8.76, 7.265, 5.945], [7.512, 2.035, 10.253], [9.973, 10.645, 6.886], [11.17, 7.712, 8.131], [9.85, 6.812, 1.055], [4.361, 2.279, 9.045], [10.0, 4.042, 10.185], [4.423, 7.858, 10.18]]}}, "run_times": ["melt and quench on the learned potential PET-MAD-S 1.6, 6 runs (96 to 101 atoms): 3,954 to 4,822 s each on 4 vCPUs (Intel Xeon).", "tight r²SCAN relaxation in our DFT code, 6 runs (96 to 101 atoms): 31 to 85 s each on 16 vCPUs (AMD EPYC, Intel Xeon).", "r²SCAN relaxations in our DFT code at a strain of each sign, 31 runs (96 to 101 atoms): 53 to 242 s each on 16 vCPUs (AMD EPYC, Intel Xeon)."]}